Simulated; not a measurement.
{"formula": "TiNF", "space_group": "Pmmn", "property": "effective masses", "method": {"name": "r²SCAN+rVV10 without spin–orbit coupling or phonons, as the bare bands' conductivity masses, averaged over each edge's carriers at 300 K", "program": "The DFT code and BoltzTraP2 26.3.1"}, "notes": ["The layers lie in the ab plane.", "A carrier's mass is the harmonic mean over directions.", "The distance to the next band is the least at one k-point, among the states within 0.1 eV of the edge.", "Values are capped at 50 mₑ. A heavier mass is only rough, and the interpolation's noise can make it far too light.", "Coordinates of k are in the reciprocal axes of the conventional cell."], "caution": "Some of these results are doubtful; see the notes after them.", "values": {"electron_mass_mₑ": 0.76, "electron_masses_by_direction_mₑ": {"along b": 0.48, "along a": 0.54, "along c": "over 50"}, "electron_mass_within_layers_mₑ": 0.51, "electron_density_of_states_mass_mₑ": 2.2, "effective_density_of_conduction_states_at_300_K_per_cm3": 8.2e+19, "conduction_bottom_at": "Γ", "distance_to_the_next_conduction_band_eV": 0.66, "hole_mass_mₑ": 0.37, "hole_masses_by_direction_mₑ": {"along b": 0.19, "along a": 0.35, "along c": "over 50"}, "hole_mass_within_layers_mₑ": 0.25, "hole_density_of_states_mass_mₑ": 1.5, "effective_density_of_valence_states_at_300_K_per_cm3": 4.4e+19, "valence_top_at": "zone-boundary point k = (0, 0, 0.5)", "distance_to_the_next_valence_band_eV": 1.34}, "structure": {"origin_choice": 2, "cell": {"a": 3.049, "b": 3.927, "c": 5.692}, "sites": [["Ti", "2a", 0.25, 0.25, 0.1435], ["N", "2b", 0.25, 0.75, 0.082], ["F", "2b", 0.25, 0.75, 0.6233]], "relaxed_in": "r²SCAN+rVV10", "starting_structure": "a calculated one from the Alexandria database"}, "ground_state": {"method": "r²SCAN+rVV10", "program": "dft", "energy_above_hull_meV_per_atom": 60, "magnetic_order": "none"}, "notes_on_the_results": {"notes": ["Electrons, whose edge lies at Γ: 0.48 mₑ along b, 0.54 along a and 2700 along c, with a harmonic mean of 0.76. Within the layers the mass runs from 0.48 mₑ along b to 0.54 along a, with a harmonic mean of 0.51. Their density-of-states mass, with all bands and valleys, is 2.21 mₑ. At the edge's own wavevector, the next band lies 0.78 eV higher. Among the states within 0.1 eV of the edge, that vertical distance falls to about 0.66 eV.", "The valence band comes within 0.02 eV of its top at Γ too.", "Holes, whose edge lies at the zone-boundary point k = (0, 0, 0.5): 0.19 mₑ along b, 0.35 along a and 3500 along c, with a harmonic mean of 0.37. Within the layers the mass runs from 0.19 mₑ along b to 0.35 along a, with a harmonic mean of 0.25. Their band comes within 0.02 eV of that edge at Γ, where the gap counts as direct. Their density-of-states mass, with all bands and valleys, is 1.45 mₑ. At the edge's own wavevector, the next band lies 1.41 eV lower. Among the states within 0.1 eV of the edge, that vertical distance falls to about 1.34 eV.", "HSE06 puts the conduction bottom at zone-boundary point k = (0, 0, 0.5), so the electrons' masses may differ from these.", "The gap of these bands, 0.93 eV, is well under HSE06's with spin–orbit coupling, 1.71, so a light band's mass is probably too light.", "The remaining notes are on the crystal's structure and ground state.", "Another structure of this formula, one built by analogy with a form of ZrNF, in space group P4/nmm, lies 22 meV per atom below the crystal.", "At its size, the gap in r²SCAN+rVV10 is typically 20 to 40% too narrow, by our tests, and can be under half the real one."], "on_the_method": {"known_error": "These bands' gap is far from HSE06's, which our tests don't cover, and a light band's mass can then be off by a factor of two or more."}}, "run_times": {"this_property": ["r²SCAN+rVV10 single point with band energies, 6 runs (6 atoms, 320 k-points): from 8 s (bands at 247 k-points) to 10 s (bands at 320 k-points) on 4 vCPUs (AMD EPYC), summing to 53 s.", "BoltzTraP2, band interpolation and Boltzmann transport (6 atoms, 3 bands, 649 irreducible k-points): 12 s on 4 vCPUs (AMD EPYC).", "Together these used 4.3 vCPU-minutes."]}}